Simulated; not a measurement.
{"formula": "MnCu3Au3", "space_group": "P6_3/m", "property": "magnetic ground state among collinear orders", "method": {"name": "r²SCAN", "program": "dft", "known_error": "On metals of V to Ni other than oxides and halides in our tests, it told rightly whether a magnet has a net moment or is an antiferromagnet in 82 of 96, made strong magnets' net moments 14% too large on average, and gave moments to 13 of 22 that have no magnetic order. Its competing phases and elements may have used any of our builds. Put on one zero, their energies agreed within 0.13 meV per atom in nine of ten, but about one magnetic run in fifty ended in another state."}, "notes": ["The moments are spins alone, and a site's is that within a sphere whose radius is about 0.4 of its atom's shortest bond.", "The values with spin–orbit coupling rest on a further run, with no atom moved and the spins started along c. All the others leave it out.", "Plain r²SCAN's moments in the antiferromagnetic metals that we tested were about right where the measured ones are large, but 1 to 2 μB too high where those are about 2 μB or less. Plain r²SCAN also gives moments, small or large, to many metals that have no magnetic order."], "caution": "Some of these results are doubtful; see the notes after them.", "values": {"magnetic_order": "antiferromagnetic", "kind_of_order_is_decided_in_this_method": true, "net_moment_μB_per_formula_unit": 0.0, "site_moments_μB": {"Mn": [4.13, -4.13], "Au": [0.03, -0.03]}, "with_spin_orbit": {"sizes_of_spin_moments_μB": {"Mn": 4.13}}, "without_it_on_the_same_k_points": {"sizes_of_spin_moments_μB": {"Mn": 4.13}}, "list_of_orders": [{"order": "the ground state's order (spins opposed in none of the Mn–Mn pairs at 4.55 Å, all at 4.77 Å and none at 7.26 Å)", "energy_meV_per_magnetic_atom": -27}, {"order": "spins opposed in none of the Mn–Mn pairs at 4.55 Å, 1/3 at 4.77 Å and 2/3 at 7.26 Å", "energy_meV_per_magnetic_atom": -3.1}, {"order": "parallel spins", "energy_meV_per_magnetic_atom": 0}, {"order": "spins opposed in none of the Mn–Mn pairs at 4.55 Å, 2/3 at 4.77 Å and 2/3 at 7.26 Å", "energy_meV_per_magnetic_atom": 7.7}, {"order": "spins opposed in all of the Mn–Mn pairs at 4.55 Å, half at 4.77 Å and none at 7.26 Å", "energy_meV_per_magnetic_atom": 14.2}]}, "structure": {"cell": {"a": 7.258, "c": 4.554}, "sites": [["Mn", "2c", "1/3", "2/3", 0.25], ["Cu", "6h", 0.4823, 0.107, 0.25], ["Au", "6h", 0.0418, 0.7849, 0.25]], "relaxed_in": "r²SCAN", "starting_structure": "a calculated one from the Alexandria database"}, "ground_state": {"method": "r²SCAN", "program": "dft", "energy_above_hull_meV_per_atom": 97}, "notes_on_the_results": {"notes": ["By their coarse meshes of k-points, the list's energies can be several meV off.", "Spins are parallel out to 4.55 Å, and opposed in all of the Mn–Mn pairs at 4.77 Å. The spins form alternating (001) layers, 2.3 Å apart.", "This is the lowest state found from six collinear starts. The list's distances and energies, per Mn, are from rougher runs with fewer k-points, on the structure relaxed from parallel spins. With the full k-points, and relaxed only where that promised a gain, this state lies 10.5 meV per Mn below parallel spins. Relaxing this order promised next to no gain, so its structure is the one to which the parallel start relaxed. The list leaves out further states, from +28 up."]}}